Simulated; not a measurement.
{"formula": "AgCd2GaS4", "space_group": "I-42m", "property": "electric field gradients and quadrupole couplings", "method": {"name": "r²SCAN", "program": "dft", "known_error": "In our tests on 74 crystals, 83 quadrupole couplings of various elements lay typically 10% from the measured ones, and within 25% four times in five, though small ones can be far off."}, "notes": ["The gradients are for atoms at rest. Vzz is the tensor's principal value of largest size. A coupling is the size of eQVzz/h, for the isotope's tabulated quadrupole moment Q (Stone, IAEA, INDC(NDS)-0833, 2021).", "The remaining notes are on the crystal's structure and ground state.", "r²SCAN puts Cu's and Ag's filled d levels too high, so such a compound's gap is typically 0.6 to 1.1 eV too narrow, and can close."], "structure": {"cell": {"a": 5.829, "c": 11.036}, "sites": [["Ag", "2a", 0, 0, 0], ["Cd", "4d", 0, 0.5, 0.25], ["Ga", "2b", 0, 0, 0.5], ["S", "8i", 0.2292, 0.2292, 0.3834]], "relaxed_in": "r²SCAN", "starting_structure": "a calculated one from the Alexandria database"}, "values": {"sites": {"Ag": {"Vzz_1e21_V_per_m2": 6.32, "asymmetry": 0.0}, "Cd": {"Vzz_1e21_V_per_m2": -0.23, "asymmetry": 0.0}, "Ga": {"Vzz_1e21_V_per_m2": 0.08, "asymmetry": 0.0, "Vzz_axis": "along c", "isotope": "69Ga", "quadrupole_coupling_size_MHz": 0.331, "highest_NQR_line_MHz": 0.165}, "S": {"Vzz_1e21_V_per_m2": 6.08, "asymmetry": 0.63, "isotope": "33S", "quadrupole_coupling_size_MHz": 10.2, "highest_NQR_line_MHz": 5.42}}}, "ground_state": {"method": "r²SCAN", "program": "dft", "energy_above_hull_meV_per_atom": 1, "magnetic_order": "none"}, "notes_on_the_results": {"notes": ["By Löwdin's projections, Ga's p orbital along the axis of Vzz holds 0.58 electrons, and the two across it 0.56 each on average. These counts move charge from anions to cations, so they compare only between sites with like neighbours, and to about 0.03 electron. In our tests an imbalance of under 0.2 electron followed the gradient poorly."]}, "run_times": {"this_property": ["r²SCAN single point with electric field gradients (8 atoms, 200 k-points): 12 s on 4 vCPUs (Intel Xeon).", "r²SCAN single point (8 atoms, 200 k-points): 14 s on 4 vCPUs (Intel Xeon).", "Together these used 1.7 vCPU-minutes."]}}